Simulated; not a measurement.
{"formula": "Ag2CdGeTe3Se", "space_group": "Cm", "property": "point defect", "of": {"defect": "In on Cd's site"}, "method": {"name": "r²SCAN+rVV10 supercell at one k-point, searched from several starting structures in PBEsol, corrected for its size, and set against HSE06's band edges", "program": "VASP 6.6.1, with our DFT code for the band edges and the permittivity, and pydefect 0.10.1 for the correction", "known_error": "Twenty donors' levels were 0.15 eV from measured ones on average, but the seven deeper than 0.1 eV were 0.4 off and the worst 1.4; formation energies were 0.5 eV off for Schottky and Frenkel pairs, nearly all in halides, and a like calculation of neutral oxygen vacancies was 0.8 eV off."}, "notes": ["Charges from +1 to −1 were calculated, in a supercell of 48 atoms whose images lie 11.6 Å apart. There, at one mean-value k-point, away from Γ, VASP relaxed eleven defect structures with PBEsol, and then, with r²SCAN+rVV10, the best at each charge that the defect held. A relaxation stops, often at its first step in the second functional, once it is predicted to gain under 4 meV more in the first or 8 meV in the second, and that gain is counted. One that runs out of steps may have up to 50 meV left. The size correction (after Kumagai and Oba) uses a static permittivity of 11.3 to 12.0 by axis, from our DFT code's perturbation theory with r²SCAN. That functional gives this crystal a direct gap of only 0.30 eV, so the permittivity is a rough one, from a coarse k-mesh that avoids the points of high symmetry.", "Only the nearest neighbours are listed, so longer bonds may be left out.", "The remaining notes are on the crystal's structure and ground state.", "The ground state's two gaps alone don't show whether spin–orbit coupling has inverted the bands.", "r²SCAN+rVV10 puts Cu's and Ag's filled d levels too high, so such a compound's gap is typically 0.6 to 1.1 eV too narrow, and can close.", "With spin–orbit coupling a gap in r²SCAN+rVV10 is usually too narrow, unless the bands are inverted, so it needn't be nearer the real one than the gap without."], "values": {"host_band_gap_eV": 0.64, "stable_charges": [1, 0], "transition_levels": [{"charges": "+1/0", "above_valence_band_eV": 0.63, "below_conduction_band_eV": 0.01, "kind": "shallow donor"}], "formation_energy_with_fermi_level_at_valence_band_top_eV": {"+1": 0.09, "0": 0.72, "-1": 1.93}, "formation_energy_with_fermi_level_in_mid_gap_eV": 0.41, "growth_for_these_energies": {"favours_the_defect": "most", "chemical_potentials_from_elements_at_0_K_eV": {"In": -1.27, "Cd": -1.04}, "in_equilibrium_with": ["the phases into which the crystal would decompose, in its place", "elemental Te", "solid CdSe from the Materials Project", "solid GeTe from Alexandria", "solid Ag₈GeTe₆ (structure by analogy)", "solid Cd₂GeSe₄ (structure by analogy)", "solid AgInGeTe₄ (structure by analogy)"]}}, "structure": {"cell": {"a": 8.714, "b": 8.848, "c": 7.561, "beta": 124.39}, "sites": [["Ag", "4b", 0, 0.2339, 0], ["Cd", "2a", 0.5094, 0, 0.4776], ["Ge", "2a", 0.0196, 0, 0.4802], ["Te", "2a", 0.6554, 0, 0.2217], ["Te", "4b", 0.1229, 0.234, 0.7317], ["Se", "2a", 0.1312, 0, 0.2537]], "relaxed_in": "r²SCAN+rVV10", "starting_structure": "a calculated one from the Open Quantum Materials Database"}, "ground_state": {"method": "r²SCAN+rVV10", "program": "our DFT code", "energy_above_hull_meV_per_atom": 27, "magnetic_order": "none"}, "notes_on_the_results": {"notes": ["Aligned by the mean electrostatic potential, HSE06's valence-band top lies 0.27 eV below r²SCAN+rVV10's, and its conduction-band bottom 0.14 eV above r²SCAN+rVV10's, whose gap is 0.23 eV with the supercell's settings. These values leave out spin–orbit coupling, which narrows the ground state's gap by 0.11 eV. Unless it is said below, a deep level stays put while those edges move, so its depth changes by that edge's shift.", "The level (+1/0) is shallow: no deeper state of its electron was found by a search that began in PBEsol, and a hydrogen-like model with a calculated band mass of 0.11 free-electron masses binds it by roughly 0.011 eV. No negative state was found to be stable in the gap (though the crossing (+1/−1) lies only 0.28 eV inside the conduction band).", "At a charge of +1, it has 1 Se at 2.68 Å and 3 Te at 2.82 to 2.85 Å, where Cd had 1 Se at 2.72 Å and 3 Te at 2.84 Å.", "At a charge of −1 it or the atoms near it can rearrange, but the best such structure that was found misses being stable by 0.58 eV where it comes nearest: it has 1 Se at 2.83 Å, 3 Te at 3.14 to 3.23 Å and 1 Ag at 3.18 Å, where Cd had 1 Se at 2.72 Å and 3 Te at 2.84 Å, and lies 0.9 Å off the site, and one Te atom has moved 0.9 Å away from the defect's site.", "These energies put the crystal 27 meV per atom above its competing phases of other formulas, which is within the functional's error, so it is taken as level with them, which narrows the chemical potentials' range or fixes them.", "At a charge of −1 the extra electrons spread widely from each of the search's usual starting structures that settled in PBEsol, whose conduction band lies too low. So four distorted starting structures were relaxed again at a k-point where that band lies 0.16 eV higher. The lowest structure that kept those electrons localised was relaxed in r²SCAN+rVV10 at the usual k-point, and kept them there too."]}, "run_times": {"this_property": ["Our DFT code, r²SCAN single point, 2 runs (8 atoms): 9 s (36 k-points) and 26 s (180 k-points) on 4 vCPUs (AMD EPYC).", "Our DFT code, r²SCAN single point with band energies (8 atoms, 100 k-points, bands at 147 k-points): 17 s on 16 vCPUs (AMD EPYC).", "Our DFT code, r²SCAN single point with band energies, 3 runs (8 atoms): from 18 s (75 k-points, bands at 4 k-points) to 22 s (100 k-points, bands at 30 k-points) on 4 vCPUs (AMD EPYC), summing to 59 s.", "Our DFT code, HSE06 single point with band energies, 2 runs (8 atoms, 75 k-points): 2.5 min (bands at 3 k-points) and 5.2 min (bands at 5 k-points) on 16 vCPUs (AMD EPYC).", "Our DFT code, HSE06 single point (8 atoms, 75 k-points): 2.1 min on 16 vCPUs (AMD EPYC).", "Our DFT code, r²SCAN DFPT permittivity and Born charges with their ground state (8 atoms, 32 k-points): 3.3 min on 16 vCPUs (AMD EPYC).", "Our DFT code, r²SCAN DFPT Γ-point phonons with their ground state (8 atoms, 32 k-points): 12 min on 16 vCPUs (AMD EPYC).", "pydefect, finite-size charge corrections, 11 runs: 2 to 3 s each on 4 vCPUs, summing to 25 s.", "Its runs, timed or not, include those on the perfect crystal, and any on an element, but not those behind its hull of competing phases."]}}